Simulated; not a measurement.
{"formula": "Sr3Ag4Sn4", "space_group": "Immm", "property": "relaxed structure and formation energy", "method": {"name": "r²SCAN", "program": "dft", "known_error": "On alloys and other crystals with few anions or none in our tests, it missed measured formation enthalpies by 0.05 eV per atom and volumes by 1.5% on average. Its competing phases and elements may have used any of our builds. Put on one zero, their energies agreed within 0.13 meV per atom in nine of ten, but about one magnetic run in fifty ended in another state."}, "notes": ["A learned potential took the relaxation's first steps, and DFT finished it. No distortion of lower symmetry was looked for, except any that an order of spins or orbitals brings, so the crystal may be unstable against one.", "The values with spin–orbit coupling rest on a further run, with no atom moved. All the others leave it out.", "The hull is built from a list of measured and predicted phases of these elements, in the same method. Most of those were relaxed by a learned potential and then loosely by DFT, which in a few left the potential's cell as it was.", "In our tests the cohesive energies of 22 transition metals missed by 0.4 eV per atom on average, and a compound carries its elements' errors in proportion.", "The states at the Fermi level are averaged over about 0.1 eV.", "A label such as Sr1 counts that element's sites, in the structure's order.", "The formation energy is relative to fcc Sr (ferromagnetic in r²SCAN, unlike the real metal; the moments lower that metal by about 8 meV per Sr atom), fcc Ag and grey Sn.", "Our list of phases has no other structure of this formula, so none was compared.", "r²SCAN puts grey tin, the reference for Sn, about 0.1 eV per atom too far below white tin, the metal (against the real difference in Mehl et al., arXiv:2010.07168). So a metal's formation energy can be about 0.1 eV too high for each Sn atom, as our fit to measured intermetallics also finds, with a wide scatter. That changes its energy above the hull only where elemental Sn is a competing phase."], "structure": {"cell": {"a": 4.815, "b": 7.584, "c": 15.869}, "sites": [["Sr", "2a", 0, 0, 0], ["Sr", "4j", 0.5, 0, 0.3694], ["Ag", "8l", 0, 0.3108, 0.3308], ["Sn", "4h", 0, 0.1868, 0.5], ["Sn", "4i", 0, 0, 0.2187]], "relaxed_in": "r²SCAN", "before_relaxation": {"source": "a calculated one from the Alexandria database", "space_group": "Immm", "cell": {"a": 4.844, "b": 7.67, "c": 15.903}, "sites": [["Sr", "2a", 0, 0, 0], ["Sr", "4j", 0.5, 0, 0.3698], ["Ag", "8l", 0, 0.3101, 0.3304], ["Sn", "4h", 0, 0.1871, 0.5], ["Sn", "4i", 0, 0, 0.2189]]}}, "values": {"formation_energy_eV_per_atom": -0.456, "energy_above_hull_meV_per_atom": 32, "cohesive_energy_eV_per_atom": 3.17, "band_gap_eV": 0.0, "states_at_fermi_level_per_eV_per_atom": 0.54, "unenhanced_sommerfeld_coefficient_mJ_per_K2_per_mol_of_atoms": 1.27, "density_g_per_cm3": 6.7, "volume_Å3_per_atom": 26.34, "magnetic_order": "none", "formation_energy_with_spin_orbit_eV_per_atom": -0.458, "band_gap_with_spin_orbit_eV": 0.0, "states_at_fermi_level_with_spin_orbit_per_eV_per_atom": 0.53, "dimensions_of_bonding": 3, "is_polar": false, "nearest_neighbours_Å": {"Sn–Sn": 2.83, "Ag–Sn": 2.84, "Sr–Sn": 3.38}, "neighbours": {"Sr1": "6 Sn (4 at 3.38 and 2 at 3.47 Å) and 8 Ag at 3.88 Å", "Sr2": "6 Sn (2 at 3.39 and 4 at 3.48 Å), 6 Ag (4 at 3.42 and 2 at 3.49 Å) and 1 Sr at 4.14 Å [2 more Sn at 4.04 Å]", "Ag": "4 Sn (1 at 2.84, 2 at 2.91 and 1 at 2.95 Å), 1 Ag at 2.87 Å and 5 Sr (2 at 3.42, 1 at 3.49 and 2 at 3.88 Å) [2 more Ag at 3.64 Å]", "Sn1": "1 Sn at 2.83 Å, 2 Ag at 2.84 Å and 6 Sr (2 at 3.38 and 4 at 3.48 Å)", "Sn2": "6 Ag (4 at 2.91 and 2 at 2.95 Å) and 3 Sr (2 at 3.39 and 1 at 3.47 Å) [2 more Sr at 4.04 Å]"}, "lowest_mixture_of_other_formulas": [{"formula": "SrAgSn", "space_group": "Imm2", "share_of_atoms": 0.545, "formation_energy_eV_per_atom": -0.578, "structure_is_by_analogy": true}, {"formula": "SrAg2Sn2", "space_group": "I4/mmm", "share_of_atoms": 0.455, "formation_energy_eV_per_atom": -0.381, "structure_is_from": "the Materials Project"}], "energy_above_that_mixture_meV_per_atom": 32}, "notes_on_the_results": {"notes": ["The relaxed crystal is itself among the listed phases, one from Alexandria.", "No lower state came from starting with parallel or opposed spins."]}, "run_times": {"relaxation_and_ground_state": ["The learned potential PET-MAD, first guess at the structure, which DFT may not use (11 atoms): 10 s on 4 vCPUs (Intel Xeon).", "r²SCAN single point, 11 runs: from 10 s (11 atoms, 128 k-points, light settings) to 1.8 min (22 atoms, 64 k-points, spin-polarised, light settings) on 4 vCPUs, summing to 6.8 min.", "r²SCAN single point (22 atoms, 64 k-points, spin-polarised, light settings): 35 s on 16 vCPUs (AMD EPYC).", "r²SCAN relaxation (11 atoms, 135 k-points, 5 steps): 49 s on 4 vCPUs (Intel Xeon 6975P-C).", "r²SCAN relaxation (11 atoms, 320 k-points, 5 steps): 18 s on 16 vCPUs (AMD EPYC).", "r²SCAN single point with band energies (11 atoms, 160 k-points, bands at 175 k-points): 44 s on 4 vCPUs (AMD EPYC 9R45).", "r²SCAN single point with density of states (11 atoms, 72 k-points, 576-point k-mesh for the density of states): 45 s on 4 vCPUs (Intel Xeon Platinum 8175M).", "r²SCAN+SOC single point with density of states (11 atoms, 72 k-points, 576-point k-mesh for the density of states): 28 s on 16 vCPUs (AMD EPYC).", "Together these used 59 vCPU-minutes."]}}